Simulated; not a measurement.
{"material": "amorphous Si₅₈C₂₃H₁₉ at 2.174 g/cm³", "family": "covalent amorphous films", "design": {"base": "Si", "second": "H", "second_percent": 19, "third": "C", "third_percent": 23, "fourth": null, "fourth_percent": 0, "packing": 93}, "nominal_atomic_percent": {"C": 23.0, "H": 19.0, "Si": 58.0}, "method": "One cell of this glass, which learned potentials quenched from the melt and DFT then relaxed. One cell's values scatter about the glass's. Springs hindered gas molecules from forming while it was hot, and where there is Si they also hinder any O from bonding to C or H. The density is an input. So fast a quench leaves far more dangling bonds than a real film has, and the composition may really crystallise or unmix. VASP then calculated the cells in r²SCAN+rVV10 at one k-point, without spin. A cell counts as relaxed if no force is over 0.15 eV/Å. A learned potential proposes how the ions follow a strain or a field, and directions in which it slides are pinned. That can leave one cell's modulus a fifth too high. The moduli are Voigt's averages, an upper bound. Neighbours are counted within 0.4 Å of the sum of their covalent radii but not across four-membered rings, and their means are over the atoms other than hydrogen. The mean bond length averages each kind of bond's median, and leaves out bonds to hydrogen. The formation energy is from the elements' crystals and molecules, whose runs had their own cutoff and k-meshes, with no correction. The electrons' responses are plain r²SCAN's. The spectrum is of independent electrons on a finer mesh, with the empty bands raised by HSE06's shift. The index is at 633 nm, from ε∞ in a finite field, with that spectrum's dispersion. A defect's absorption can pull a cell's index below √ε∞.", "check_against_measurements": {"summary": "Against measurements on deposited films, at their measured densities, this method's mean error, and its root-mean-square error in a change, were: Young's modulus 15% high and 31% (9 cases, and 4 with no value); index 31% high and 76% (10 cases, and 7 with no value); dielectric constant κ 4% low and 23% (13 cases, and 1 with no value). Over amorphous materials of all sorts, they were 1% high and 2% for 50 bond lengths, and 1% high and 13% for 53 coordination numbers. The index did no better than predicting no change. No formation energy or thermal conductivity was compared.", "properties": {"Young's modulus": {"bar": "missed, with an error in a change of 31%, against a bar of 22% and 143% for predicting no change", "least_change_taken_as_resolved": "37%"}, "dielectric constant κ": {"bar": "missed, with an error in a change of 23%, against a bar of 15% and 40% for predicting no change", "least_change_taken_as_resolved": "27%"}, "mean bond length": {"bar": "missed, with an error in a change of 2.7% among films, against a bar of 2% and 22% for predicting no change", "least_change_taken_as_resolved": "4%"}, "mean coordination number": {"bar": "missed, with an error in a change of 13% (15% among films), against a bar of 10% and 69% for predicting no change", "least_change_taken_as_resolved": "17%"}}, "failed": {"refractive index": "an error in a change of 76%, against a bar of 3.5% and 18% for predicting no change"}}, "atoms_in_the_cell": {"C": 27, "H": 22, "Si": 67}, "density_g_per_cm3": 2.174, "youngs_modulus_gpa": 106.232, "mean_coordination": 3.915, "mean_bond_length_angstrom": 2.084, "formation_energy_ev_per_atom": 0.195, "pressure_gpa": -2.794, "bulk_modulus_gpa": 56.264, "shear_modulus_gpa": 44.812, "failures": [], "structure_from_the_learned_potential": {"cubic_cell_side_angstrom": 11.939, "positions_angstrom": {"C": [[9.563, 11.635, 8.784], [1.021, 10.951, 8.043], [10.402, 11.868, 3.323], [0.158, 0.613, 10.303], [2.312, 10.6, 10.852], [8.279, 8.988, 10.145], [0.222, 11.116, 0.953], [1.457, 0.127, 3.778], [7.541, 0.293, 2.675], [8.521, 9.455, 4.227], [2.196, 1.238, 0.665], [7.246, 11.57, 11.301], [3.074, 10.354, 1.76], [9.229, 8.903, 7.287], [8.779, 11.58, 5.854], [11.037, 8.79, 2.664], [9.228, 10.101, 1.135], [1.598, 2.276, 8.283], [9.502, 0.898, 0.065], [9.959, 7.436, 0.258], [11.258, 9.568, 10.412], [2.778, 0.574, 6.101], [0.346, 3.518, 10.918], [11.481, 1.066, 6.137], [11.448, 10.023, 5.393], [1.109, 8.123, 0.405], [6.571, 10.231, 7.715]], "H": [[1.338, 8.442, 6.78], [5.061, 1.929, 6.731], [7.25, 3.085, 3.502], [8.014, 1.8, 9.767], [8.343, 5.642, 1.765], [6.763, 6.555, 10.08], [6.157, 11.777, 5.047], [10.804, 5.257, 6.873], [10.892, 2.553, 8.702], [4.912, 1.453, 0.222], [11.787, 6.236, 1.963], [2.107, 4.761, 2.415], [0.703, 3.355, 1.744], [6.103, 2.802, 9.935], [11.635, 7.784, 8.119], [5.782, 4.907, 2.709], [6.845, 0.942, 7.087], [9.625, 3.45, 10.142], [11.189, 7.32, 4.994], [1.298, 8.271, 4.233], [4.232, 5.419, 0.353], [5.589, 4.262, 5.007]], "Si": [[9.69, 0.777, 7.038], [5.445, 11.518, 10.772], [2.014, 0.477, 10.852], [8.697, 11.397, 3.978], [0.183, 2.289, 9.491], [4.313, 7.98, 11.699], [7.051, 11.546, 6.495], [3.168, 1.74, 9.223], [3.31, 7.928, 9.505], [1.679, 4.756, 10.383], [2.655, 10.193, 9.052], [9.599, 9.825, 5.81], [3.665, 4.211, 11.61], [9.681, 9.149, 11.444], [0.728, 2.469, 0.562], [3.802, 10.279, 0.018], [11.35, 2.786, 5.125], [4.458, 7.071, 7.679], [10.467, 4.08, 11.196], [8.492, 9.988, 8.528], [6.257, 8.475, 7.002], [6.9, 9.706, 11.138], [1.742, 11.717, 1.896], [4.222, 10.321, 3.279], [3.228, 7.46, 3.523], [10.358, 1.849, 3.135], [11.748, 8.529, 4.321], [11.512, 7.561, 1.342], [1.205, 0.78, 7.163], [6.346, 8.177, 0.898], [8.25, 11.656, 0.928], [3.782, 2.173, 0.924], [8.52, 2.981, 7.179], [2.656, 8.4, 1.458], [5.014, 11.029, 8.52], [2.484, 1.599, 4.562], [0.752, 9.83, 11.618], [8.073, 2.124, 2.744], [8.618, 0.57, 10.324], [9.145, 8.785, 2.622], [5.404, 8.268, 3.157], [1.584, 3.771, 5.295], [9.513, 2.568, 0.953], [2.721, 5.165, 3.714], [8.03, 5.989, 5.59], [5.781, 0.166, 3.343], [2.563, 10.974, 4.993], [10.028, 6.351, 10.693], [4.764, 3.438, 9.746], [6.675, 4.269, 6.614], [9.877, 4.443, 6.016], [11.41, 11.107, 9.295], [11.705, 11.749, 4.648], [8.083, 7.122, 9.69], [4.582, 4.705, 7.776], [2.152, 3.985, 7.685], [0.997, 9.861, 6.505], [4.169, 0.874, 7.301], [1.458, 7.083, 10.708], [4.864, 4.231, 3.664], [4.384, 2.034, 3.202], [8.414, 7.058, 1.305], [11.348, 0.656, 0.073], [10.829, 10.552, 2.028], [8.353, 7.341, 7.426], [7.131, 8.221, 4.768], [11.535, 7.82, 9.59]]}}, "structure_relaxed_by_dft": {"cubic_cell_side_angstrom": 11.939, "positions_angstrom": {"C": [[9.587, 11.636, 8.786], [1.045, 10.919, 8.037], [10.378, 11.848, 3.341], [0.185, 0.604, 10.285], [2.32, 10.581, 10.862], [8.288, 8.982, 10.17], [0.229, 11.113, 0.953], [1.466, 0.105, 3.779], [7.532, 0.342, 2.648], [8.497, 9.471, 4.226], [2.22, 1.235, 0.661], [7.267, 11.588, 11.282], [3.085, 10.337, 1.763], [9.212, 8.909, 7.294], [8.752, 11.604, 5.865], [11.035, 8.794, 2.683], [9.241, 10.112, 1.141], [1.628, 2.264, 8.265], [9.538, 0.909, 0.059], [9.96, 7.44, 0.275], [11.273, 9.561, 10.426], [2.811, 0.544, 6.093], [0.383, 3.503, 10.913], [11.497, 1.044, 6.14], [11.44, 10.001, 5.415], [1.115, 8.093, 0.426], [6.612, 10.204, 7.777]], "H": [[1.375, 8.409, 6.815], [5.066, 1.935, 6.741], [7.188, 3.088, 3.539], [8.048, 1.816, 9.729], [8.341, 5.648, 1.769], [6.756, 6.546, 10.08], [6.047, 11.677, 5.395], [10.848, 5.194, 6.917], [10.913, 2.566, 8.683], [4.981, 1.53, 0.248], [11.734, 6.227, 2.011], [2.003, 4.918, 2.296], [0.769, 3.387, 1.729], [6.098, 2.79, 9.871], [11.609, 7.797, 8.124], [5.616, 4.892, 2.349], [6.951, 0.898, 7.337], [9.639, 3.417, 10.156], [10.747, 7.403, 5.024], [1.053, 7.925, 4.439], [4.273, 5.428, 0.356], [5.532, 4.688, 4.747]], "Si": [[9.716, 0.761, 7.052], [5.448, 11.54, 10.766], [2.036, 0.464, 10.857], [8.65, 11.408, 3.993], [0.209, 2.278, 9.475], [4.29, 7.997, 11.751], [7.025, 11.567, 6.562], [3.207, 1.712, 9.214], [3.342, 7.936, 9.547], [1.71, 4.761, 10.405], [2.679, 10.202, 9.056], [9.58, 9.851, 5.817], [3.715, 4.232, 11.595], [9.689, 9.15, 11.464], [0.75, 2.467, 0.571], [3.826, 10.288, 0.014], [11.357, 2.764, 5.094], [4.562, 7.06, 7.743], [10.5, 4.076, 11.187], [8.484, 9.989, 8.564], [6.315, 8.476, 7.004], [6.88, 9.731, 11.115], [1.754, 11.704, 1.893], [4.25, 10.32, 3.273], [3.194, 7.534, 3.676], [10.355, 1.836, 3.126], [11.6, 8.452, 4.377], [11.502, 7.556, 1.365], [1.228, 0.755, 7.153], [6.341, 8.197, 0.89], [8.279, 11.677, 0.907], [3.794, 2.193, 0.913], [8.548, 2.954, 7.213], [2.654, 8.357, 1.534], [5.022, 10.991, 8.536], [2.494, 1.575, 4.559], [0.765, 9.809, 11.633], [8.076, 2.183, 2.768], [8.648, 0.588, 10.319], [9.14, 8.808, 2.606], [5.395, 8.244, 3.136], [1.599, 3.74, 5.196], [9.547, 2.582, 0.968], [2.642, 5.227, 3.61], [8.065, 5.939, 5.623], [5.695, 0.223, 2.96], [2.584, 10.939, 4.992], [10.033, 6.35, 10.704], [4.768, 3.453, 9.708], [6.73, 4.182, 6.626], [9.914, 4.413, 6.025], [11.432, 11.089, 9.289], [11.698, 11.722, 4.649], [8.089, 7.11, 9.709], [4.591, 4.658, 7.677], [2.17, 3.953, 7.585], [1.013, 9.817, 6.498], [4.211, 0.834, 7.291], [1.467, 7.076, 10.718], [4.805, 4.363, 3.48], [4.376, 2.109, 3.214], [8.402, 7.067, 1.313], [11.377, 0.65, 0.053], [10.84, 10.554, 2.04], [8.426, 7.307, 7.445], [7.121, 8.222, 4.75], [11.543, 7.827, 9.598]]}}, "run_times": ["melt and quenches on learned NEPs in LAMMPS, and an anneal on PET-MAD-S 1.6, 6 runs (114 to 117 atoms): 2,582 to 5,402 s each on 4 vCPUs (AMD EPYC, Intel Xeon).", "r²SCAN+rVV10 relaxation in VASP, 5 runs (114 to 117 atoms): 644 to 1,085 s each on 16 vCPUs (AMD EPYC, Intel Xeon).", "r²SCAN response to a field in VASP (117 atoms): 1,121 s on 16 vCPUs (Intel Xeon).", "r²SCAN+rVV10 force constants in VASP (117 atoms): 799 s on 16 vCPUs (AMD EPYC).", "r²SCAN+rVV10 elastic constants in VASP, 5 runs (114 to 117 atoms): 796 to 1,400 s each on 16 vCPUs (AMD EPYC).", "HSE06 levels in VASP, 3 runs (114 to 117 atoms): 106 to 704 s each on 16 vCPUs (AMD EPYC, Intel Xeon).", "r²SCAN optical spectrum in VASP, 3 runs (114 to 117 atoms): 418 to 550 s each on 16 vCPUs (AMD EPYC).", "r²SCAN response to a field in VASP, with no result, 2 runs: 89 to 160 s each on 16 vCPUs (AMD EPYC)."]}